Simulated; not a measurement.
{"material": "amorphous SiO₂/largely crystalline HfO₂ with an oxide layer of 75% Al and 25% W", "family": "dipole layers between amorphous silica and largely crystalline hafnia", "design": {"dopant": "W", "codopant": "Al", "share": 75}, "added_cations_1e14_per_cm2": {"Al": 5.44, "W": 1.81}, "method": "Learned potentials made this structure. NEP89 quenched the two films, and PET-MAD relaxed them, and then, with every mass set to 25 u, melted the middle of the stack at 5000 K, held it at 3200 K for 4.5 ps, cooled it to 1400 K in 9 ps and then to 100 K, and relaxed it. r²SCAN at 500 eV (PAW, Γ point, dipole correction) then relaxed it for up to 12 steps, towards 0.12 eV/Å. Atoms tagged 0 stayed where the potentials put them, and those tagged 2 moved as one body. The undoped stacks' and crystalline oxides' values were calculated beforehand in the DFT code, with the same PAW files. A threshold shift is the vacuum step of a blank, which is the same stack with a layer of HfO₂, less this stack's.", "check_against_measurements": "This method missed its check: for six elements, differences between mean shifts were 0.32 V off, where 0.25 was allowed and predicting no change gives 0.44. That supports a large change's direction, and not its size. The other quantities are unchecked. Measured with Al alone, in other stacks: +40 mV for each 10¹⁴/cm² (Suarez-Segovia et al., IEEE Electron Device Letters), and +0.12 V for 0.56 nm of its oxide (Zheng et al., IEEE Transactions on Electron Devices, 2022). No measured shift was compared for W.", "limits": "There is no silicon channel, gate metal or fixed charge, and the layer was put at the interface by hand. The potentials have no explicit long-range electrostatics. PET-MAD's energies favour large dipoles more than r²SCAN's do, so it probably exaggerates differences between layers. The slab's free faces can set its gap. The melt's height is fixed by an assumed volume for each oxide, which the added thickness mostly repeats.", "note": "This is one small glass. Its step scatters from glass to glass by 0.6 to 1.2 V, depending on the layer, so only the mean of many is a prediction. A state's shares are as the DFT code divides it among the atoms, and another division would give other shares.", "zero_of_the_shifts": "The blank only adds HfO₂ to HfO₂, which should shift nothing, yet its vacuum step lies 0.26 ± 0.05 V from that of the stack with no layer, for an unknown cause. So the zero of these shifts is unsure by about that much, and those from the blank were mostly more negative than the measured ones.", "threshold_shift_of_all_cells_V": {"mean": 0.065, "standard_error": 0.077, "cells": 125, "mean_from_the_stack_with_no_layer": 0.329}, "r2SCAN": {"vacuum_step_hafnia_less_silica_eV": 0.148, "slab_gap_eV": 2.975, "highest_filled_state_shares": {"O": 0.96, "Si": 0.0, "Hf": 0.04, "W": 0.0, "Al": 0.0}, "lowest_empty_state_shares": {"O": 0.42, "Si": 0.01, "Hf": 0.06, "W": 0.51, "Al": 0.01}, "threshold_shift_V": -1.939, "largest_force_left_eV_per_angstrom": 0.088, "dopants": {"Al": {"effective_coordination_number": 4.0, "oxygen_bond_angstrom": 1.773, "share_of_its_oxygens_on_Si": 0.33, "share_of_its_oxygens_on_Hf": 0.62}, "W": {"effective_coordination_number": 4.21, "oxygen_bond_angstrom": 1.805, "share_of_its_oxygens_on_Si": 0.11, "share_of_its_oxygens_on_Hf": 0.67}}, "Si_O_Si_bridges": 43, "oxygens_on_one_Si": 10, "O_O_bonds": 0}, "structure_from_the_learned_potentials": {"cell_angstrom": [10.5, 10.5, 29.0], "elements": "O O Si O Si O Si O O O O Si O Si O O Si O O O O O O Si O O O O Si O O O Si Si Si O O Si O O Si O Si O O Si Si O O Si O Si Si O Si Si O O O O O O O O O O O Si O O Si Si Hf O O Hf O Hf Hf O O O O O O Hf O Hf O O O O O Hf Hf O Hf Hf O O Hf Hf O O Hf Hf Hf O O Hf O Hf O O O O O O Hf Hf O O O Hf O Hf O O O O O O O O O O O O Hf O O O Hf Hf O W Al O Al Al Al Al O O O W Al O O O O O O O O O O", "tags": "11100011000100101010111111001111011110100100110001010000101110011011010122222211221222221121222212211121121121211122221212121121112111112112112111111111111111111111111", "positions_angstrom": [[7.566, 2.96, 10.571], [3.518, 5.098, 10.161], [0.62, 6.227, 10.944], [10.055, 2.446, 9.03], [4.059, 4.326, 6.08], [10.076, 6.903, 7.872], [3.013, 7.352, 12.285], [6.484, 4.104, 16.638], [9.13, 8.247, 5.993], [6.52, 6.773, 7.835], [8.006, 0.011, 5.925], [4.304, 8.951, 10.047], [5.602, 4.932, 6.014], [1.937, 6.441, 5.772], [1.079, 7.308, 9.82], [5.473, 0.71, 6.662], [4.525, 4.976, 11.445], [7.048, 4.171, 8.067], [7.237, 6.883, 12.339], [9.766, 10.467, 7.778], [9.524, 0.421, 10.298], [5.676, 8.154, 10.036], [3.678, 9.228, 8.562], [3.111, 0.183, 9.132], [4.983, 3.098, 9.269], [9.674, 6.592, 11.54], [3.003, 5.303, 5.234], [2.064, 6.485, 7.397], [0.566, 0.627, 10.884], [5.87, 5.703, 14.597], [2.163, 3.119, 9.242], [4.226, 3.552, 12.176], [3.913, 1.186, 6.506], [8.426, 7.584, 11.4], [6.45, 3.787, 9.601], [3.283, 8.093, 10.886], [1.679, 6.422, 12.149], [9.46, 9.825, 6.288], [6.012, 4.953, 10.699], [7.665, 1.368, 8.12], [1.809, 9.397, 6.03], [8.088, 7.691, 9.819], [6.841, 5.403, 7.012], [6.835, 9.361, 8.039], [8.637, 8.969, 12.128], [0.709, 3.198, 9.921], [6.793, 7.977, 8.894], [0.389, 10.054, 5.504], [3.007, 0.001, 5.797], [7.26, 1.763, 14.14], [3.948, 2.685, 5.788], [3.549, 3.918, 9.042], [1.074, 7.456, 8.233], [0.328, 6.162, 5.467], [9.141, 1.09, 8.794], [9.542, 6.713, 6.345], [4.139, 3.107, 14.778], [3.537, 4.511, 7.561], [4.196, 0.08, 10.401], [8.241, 2.009, 15.364], [0.448, 4.726, 10.338], [3.166, 1.264, 7.952], [1.465, 8.93, 7.592], [0.8, 2.199, 11.211], [4.251, 6.255, 12.423], [2.218, 7.992, 5.268], [0.646, 10.389, 12.356], [8.097, 2.841, 12.124], [8.254, 5.712, 6.232], [1.637, 0.143, 9.8], [6.946, 0.243, 7.168], [3.393, 2.751, 13.354], [9.589, 8.828, 23.329], [2.585, 2.33, 21.76], [7.834, 4.734, 23.755], [7.837, 0.92, 22.24], [9.583, 2.333, 21.757], [4.336, 0.92, 22.243], [4.185, 5.544, 18.398], [5.973, 6.6, 18.059], [2.585, 7.578, 21.743], [0.837, 9.972, 23.76], [2.26, 2.453, 17.442], [7.84, 9.977, 23.761], [9.587, 5.051, 21.941], [6.087, 8.829, 23.332], [6.085, 10.305, 21.951], [0.838, 6.166, 22.223], [6.471, 8.53, 14.712], [0.427, 2.309, 15.229], [4.333, 9.976, 23.766], [7.785, 0.977, 20.103], [9.592, 7.579, 21.741], [2.587, 3.584, 23.341], [6.086, 3.587, 23.336], [7.834, 2.291, 23.712], [9.724, 0.908, 16.019], [9.585, 3.585, 23.339], [9.588, 10.305, 21.945], [1.216, 5.167, 17.268], [6.086, 10.178, 16.198], [9.809, 7.869, 19.591], [4.338, 2.289, 23.717], [9.722, 10.082, 14.62], [7.355, 4.968, 18.228], [0.837, 0.919, 22.239], [2.809, 8.36, 19.73], [3.746, 4.925, 16.466], [0.837, 7.53, 23.699], [9.584, 2.175, 19.678], [0.837, 4.728, 23.757], [2.034, 3.782, 16.012], [2.787, 4.392, 19.332], [1.569, 7.562, 15.827], [6.087, 5.052, 21.935], [7.84, 7.536, 23.694], [6.082, 2.331, 21.756], [2.588, 5.049, 21.943], [2.397, 2.35, 19.452], [7.837, 6.169, 22.221], [0.887, 1.183, 20.136], [4.338, 4.733, 23.757], [7.939, 3.332, 19.259], [2.586, 8.827, 23.331], [3.013, 7.299, 18.027], [6.178, 7.815, 19.687], [0.832, 2.286, 23.714], [7.792, 6.351, 20.025], [4.436, 8.991, 16.342], [0.672, 6.3, 20.048], [6.089, 7.582, 21.742], [2.226, 9.724, 18.013], [0.865, 8.918, 20.028], [4.211, 1.533, 19.984], [4.328, 6.589, 20.159], [7.893, 8.932, 19.311], [4.34, 7.535, 23.694], [8.244, 1.204, 12.779], [6.068, 2.216, 19.554], [2.587, 10.303, 21.947], [8.617, 6.732, 14.903], [9.024, 5.33, 17.351], [4.337, 6.168, 22.222], [10.31, 6.352, 16.283], [7.924, 9.894, 16.704], [2.616, 8.842, 16.536], [9.401, 10.222, 12.962], [6.064, 0.82, 14.582], [0.218, 3.528, 13.87], [7.889, 10.494, 18.461], [5.168, 4.334, 15.578], [1.154, 5.03, 19.002], [6.898, 3.088, 13.239], [4.65, 9.127, 19.666], [3.146, 1.172, 13.126], [7.041, 6.968, 14.169], [2.284, 10.213, 13.543], [0.396, 4.888, 14.937], [6.261, 0.806, 17.969], [0.418, 3.528, 19.347], [9.425, 0.933, 18.058], [9.448, 3.532, 12.624], [10.116, 7.774, 17.678], [1.976, 3.512, 13.59], [2.886, 8.567, 13.32], [5.446, 4.037, 19.06], [2.103, 10.148, 15.32]]}, "structure_after_r2SCAN": {"cell_angstrom": [10.5, 10.5, 29.0], "elements": "O O Si O Si O Si O O O O Si O Si O O Si O O O O O O Si O O O O Si O O O Si Si Si O O Si O O Si O Si O O Si Si O O Si O Si Si O Si Si O O O O O O O O O O O Si O O Si Si Hf O O Hf O Hf Hf O O O O O O Hf O Hf O O O O O Hf Hf O Hf Hf O O Hf Hf O O Hf Hf Hf O O Hf O Hf O O O O O O Hf Hf O O O Hf O Hf O O O O O O O O O O O O Hf O O O Hf Hf O W Al O Al Al Al Al O O O W Al O O O O O O O O O O", "tags": "11100011000100101010111111001111011110100100110001010000101110011011010122222211221222221121222212211121121121211122221212121121112111112112112111111111111111111111111", "positions_angstrom": [[7.487, 2.873, 10.442], [3.487, 5.154, 10.087], [0.574, 6.231, 10.938], [10.055, 2.446, 9.03], [4.059, 4.326, 6.08], [10.076, 6.903, 7.872], [2.956, 7.376, 12.257], [6.136, 4.061, 16.602], [9.13, 8.247, 5.993], [6.52, 6.773, 7.835], [8.006, 0.011, 5.925], [4.294, 8.969, 10.043], [5.602, 4.932, 6.014], [1.937, 6.441, 5.772], [1.046, 7.315, 9.818], [5.473, 0.71, 6.662], [4.406, 4.97, 11.429], [7.048, 4.171, 8.067], [7.127, 6.779, 12.262], [9.766, 10.467, 7.778], [9.488, 0.419, 10.283], [5.659, 8.165, 10.018], [3.655, 9.25, 8.563], [3.092, 0.202, 9.153], [4.923, 3.071, 9.222], [9.642, 6.593, 11.562], [3.003, 5.303, 5.234], [2.064, 6.485, 7.397], [0.512, 0.636, 10.905], [5.526, 5.545, 14.508], [2.132, 3.118, 9.251], [3.857, 3.613, 12.129], [3.913, 1.186, 6.506], [8.336, 7.51, 11.401], [6.381, 3.757, 9.571], [3.248, 8.125, 10.865], [1.668, 6.386, 12.111], [9.46, 9.825, 6.288], [5.917, 4.85, 10.729], [7.665, 1.368, 8.12], [1.809, 9.397, 6.03], [8.07, 7.614, 9.8], [6.841, 5.403, 7.012], [6.835, 9.361, 8.039], [8.479, 8.931, 12.057], [0.681, 3.203, 9.941], [6.793, 7.977, 8.894], [0.389, 10.054, 5.504], [3.007, 0.001, 5.797], [6.836, 1.612, 13.901], [3.948, 2.685, 5.788], [3.509, 3.92, 9.037], [1.074, 7.456, 8.233], [0.328, 6.162, 5.467], [9.141, 1.09, 8.794], [9.542, 6.713, 6.345], [4.151, 2.902, 14.619], [3.537, 4.511, 7.561], [4.203, 0.098, 10.392], [7.67, 1.865, 15.231], [0.404, 4.735, 10.323], [3.166, 1.264, 7.952], [1.465, 8.93, 7.592], [0.748, 2.209, 11.233], [4.225, 6.307, 12.363], [2.218, 7.992, 5.268], [0.474, 10.364, 12.358], [7.904, 2.739, 12.021], [8.254, 5.712, 6.232], [1.624, 0.17, 9.841], [6.946, 0.243, 7.168], [3.167, 2.723, 13.355], [8.899, 8.794, 23.202], [1.895, 2.296, 21.633], [7.144, 4.7, 23.628], [7.147, 0.886, 22.113], [8.893, 2.298, 21.63], [3.646, 0.886, 22.116], [3.55, 5.472, 18.297], [5.331, 6.528, 17.968], [1.895, 7.544, 21.616], [0.147, 9.938, 23.634], [1.69, 2.366, 17.347], [7.15, 9.942, 23.634], [8.897, 5.017, 21.814], [5.397, 8.795, 23.206], [5.395, 10.271, 21.824], [0.148, 6.132, 22.096], [5.93, 8.394, 14.499], [-0.117, 2.306, 15.147], [3.643, 9.942, 23.639], [7.101, 0.918, 19.946], [8.902, 7.544, 21.614], [1.897, 3.55, 23.214], [5.396, 3.553, 23.209], [7.144, 2.256, 23.585], [9.212, 0.894, 15.941], [8.895, 3.551, 23.212], [8.898, 10.271, 21.818], [0.748, 5.228, 17.21], [5.53, 10.169, 15.975], [9.151, 7.83, 19.442], [3.648, 2.254, 23.59], [9.341, 10.039, 14.59], [6.824, 4.981, 18.214], [0.147, 0.885, 22.112], [2.132, 8.297, 19.616], [3.297, 4.736, 16.321], [0.147, 7.496, 23.572], [8.911, 2.113, 19.564], [0.147, 4.694, 23.63], [1.486, 3.782, 16.021], [2.126, 4.323, 19.247], [1.032, 7.584, 15.66], [5.397, 5.018, 21.808], [7.15, 7.502, 23.567], [5.392, 2.297, 21.629], [1.898, 5.015, 21.816], [1.747, 2.287, 19.363], [7.147, 6.135, 22.094], [0.213, 1.144, 20.015], [3.648, 4.699, 23.63], [7.286, 3.324, 19.252], [1.896, 8.793, 23.204], [2.45, 7.288, 17.854], [5.495, 7.792, 19.564], [0.142, 2.251, 23.586], [7.115, 6.344, 19.933], [3.959, 8.942, 16.28], [0.018, 6.261, 19.914], [5.399, 7.548, 21.615], [1.626, 9.688, 17.891], [0.189, 8.873, 19.91], [3.563, 1.493, 19.859], [3.633, 6.543, 20.023], [7.217, 8.883, 19.161], [3.65, 7.501, 23.567], [8.024, 1.124, 12.649], [5.417, 2.173, 19.403], [1.897, 10.269, 21.82], [8.119, 6.732, 14.933], [8.59, 5.415, 17.492], [3.647, 6.134, 22.095], [9.802, 6.394, 16.253], [7.287, 9.785, 16.568], [2.118, 8.79, 16.457], [9.199, 10.187, 12.914], [5.68, 0.577, 14.185], [-0.102, 3.523, 13.814], [7.22, 10.444, 18.301], [4.824, 4.221, 15.545], [0.488, 4.958, 18.914], [6.607, 2.969, 13.0], [3.954, 9.088, 19.601], [2.862, 1.175, 13.008], [6.619, 6.864, 14.046], [2.071, 10.202, 13.496], [-0.078, 4.895, 14.865], [5.64, 0.809, 17.761], [-0.262, 3.45, 19.12], [8.757, 0.886, 17.928], [9.229, 3.47, 12.499], [9.569, 7.89, 17.529], [1.743, 3.454, 13.785], [2.751, 8.582, 13.281], [4.81, 3.996, 18.908], [1.761, 10.147, 15.216]]}, "run_times": ["melt and quench of 2 cells with the learned potential PET-MAD, 64 runs (167 atoms): 2,477 to 5,431 s each on 4 vCPUs (AMD EPYC, Intel Xeon).", "r²SCAN relaxation, 128 runs (167 atoms): 90 to 1,024 s each on 16 vCPUs (AMD EPYC, Intel Xeon).", "HSE06 single point, 4 runs (167 atoms): 403 to 511 s each on 16 vCPUs (AMD EPYC)."]}